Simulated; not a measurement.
{"formula": "AlSb", "space_group": "F-43m", "property": "a dopant's or impurity's charge states, levels and formation energy", "of": {"defect": "V on Al's site"}, "series": ["Guests on Al's site in AlSb (F-43m)", "V on Al's site in different crystals"], "results": {"r²SCAN+rVV10": {"method": {"name": "r²SCAN+rVV10 supercell at one k-point, searched from several starting structures in PBEsol, corrected for its size, and set against HSE06's band edges, with the energies of the states that are stable or nearly so from a larger supercell of 128 atoms at four k-points", "program": "VASP 6.6.1 for the supercells and the alignment of the band edges, and our DFT code for the host's permittivities, gap in HSE06 and competing phases, with our own scripts for the search, the relaxations and the size correction", "known_error": "As it's run here, against 45 measured levels of 3d metals on a site (19 in Si or Ge), this method was 0.21 eV off on average, or 17% of the gap (101% at worst), and mostly too high, where guessing mid-gap is 24% off. Any that it didn't find in the gap (8) count as at its edge. That missed our pass mark, since it often mistook the change from one guest to another. As it's run here, 30 levels of 3d metals were 0.19 eV from measured ones on average, or 22% of their mean depth, and mostly too high. Any that it didn't find in the gap (1) count as at its edge. The tests of the method as it's run here weren't blind: the calculation, and our rules for which values count, were refined after results on those cases had been seen, though nothing was fitted to them. With earlier builds and no larger supercell, a blind test passed our mark on 28 levels of Ti to Cu, nearly all in tetrahedral semiconductors, whose depths were 0.18 eV from measured ones on average (21% of the mean depth), though both in gaps of over 3.5 eV were 0.8 eV too high. Formation energies were checked only for 8 interstitial 3d metals in Si, and were 0.43 eV (16%) from measured ones on average, and mostly too low.", "formation_energies": "They are VASP's, all shifted by under 0.01 eV, which is our DFT code's difference from it on single points at a charge of 0, each with its own elements. That is because VASP's PAW files here are lighter."}, "values": {"host_band_gap_in_HSE06_eV": 1.76, "stable_charges": [0, -1], "further_charges_may_be_stable": true, "transition_levels": [{"charges": "0/-1", "above_valence_band_eV": 1.22, "below_conduction_band_eV": 0.54}], "formation_energy_with_fermi_level_at_valence_band_top_eV": {"0": 1.39, "-1": 2.6, "-2": 4.76}, "formation_energy_with_fermi_level_in_mid_gap_eV": 1.39, "growth_for_these_energies": {"favours_the_defect": "most", "chemical_potentials_from_elements_at_0_K_eV": {"V": -0.4, "Al": -0.31}, "in_equilibrium_with": ["solid VSb from the Materials Project"]}, "unpaired_electrons": {"0": 2, "-1": 3}, "capture_of_a_carrier": {"check_of_the_relaxation_energy": {"method": "r²SCAN+rVV10 in VASP, on its own structures, corrected for each cell's size", "in_the_first_supercell_at_one_k_point_eV": 0.15, "in_128_atoms_with_four_k_points_eV": 0.13}, "charge_before": -1, "captures": "hole", "zero_phonon_line_eV": 1.22, "relaxation_energy_eV": 0.15, "mean_phonon_energy_meV": 23, "huang_rhys_factor": 6.4, "classical_barrier_to_nonradiative_capture_eV": 1.89, "emission_peak_if_radiative_eV": 1.07, "emission_width_at_300_K_eV": 0.21}}, "bader_charges": {"method": "Bader's partition of r²SCAN+rVV10's density in our DFT code, on VASP's structures and spins, in units of e. They are usually much smaller than formal charges.", "by_the_cell's_charge": {"0": {"guest": 1.05, "atom_that_it_replaces": 1.84, "nearest_neighbours": [{"element": "Sb", "count": 4, "mean_charge": -1.64, "in_the_perfect_crystal": -1.84}]}, "−1": {"guest": 0.96, "atom_that_it_replaces": 1.84, "nearest_neighbours": [{"element": "Sb", "count": 4, "mean_charge": -1.74, "in_the_perfect_crystal": -1.84}]}}}, "second_code": {"method": "Our DFT code repeated the stable states in r²SCAN+rVV10 as single points on VASP's structures and spins, with its own PAW files and its own energies of the elements. It then searched each for a lower electronic state, with the spin free and the atoms held. The structures, the band edges, any change in a larger supercell and any hydrogen-like estimate are taken from the first calculation, so those aren't checked.", "levels_above_valence_band": {"(0/−1)": {"VASP_eV": 1.22, "dft_eV": 1.22, "difference_as_percent_of_the_gap": 0.0}}, "formation_energy_from_the_elements_in_mid_gap": {"VASP_eV": 1.3, "dft_eV": 1.3, "difference_as_percent": 0.0}, "search_by_charge": {"0": "It found no state more than 0.05 eV lower.", "−1": "It found no state more than 0.05 eV lower."}}}, "HSE06": {"method": {"name": "HSE06 supercell at one k-point, with the atoms relaxed from where r²SCAN+rVV10 left them after a search in PBEsol, and corrected for its size, with r²SCAN+rVV10's changes of energy in a larger supercell of 128 atoms at four k-points", "program": "Our DFT code, after the semilocal runs in VASP 6.6.1, with our own scripts for the search, the relaxations and the size correction", "known_error": "As it's run here, against 45 measured levels of 3d metals on a site (19 in Si or Ge), this method was 0.18 eV off on average, or 16% of the gap (101% at worst), where guessing mid-gap is 24% off. Any that it didn't find in the gap (7) count as at its edge. That missed our pass mark, since it often mistook the change from one guest to another. As it's run here, 30 levels of 3d metals were 0.18 eV from measured ones on average, or 21% of their mean depth. Any that it didn't find in the gap (5) count as at its edge. The tests of the method as it's run here weren't blind: the calculation, and our rules for which values count, were refined after results on those cases had been seen, though nothing was fitted to them."}, "values": {"host_band_gap_eV": 1.76, "stable_charges": [0, -1], "transition_levels": [{"charges": "0/-1", "above_valence_band_eV": 0.95, "below_conduction_band_eV": 0.8}], "capture_of_a_carrier": {"check_of_the_relaxation_energy": {"method": "r²SCAN+rVV10 in VASP, on its own structures, corrected for each cell's size", "in_the_first_supercell_at_one_k_point_eV": 0.15, "in_128_atoms_with_four_k_points_eV": 0.13}, "charge_before": -1, "captures": "hole", "zero_phonon_line_eV": 0.95, "relaxation_energy_eV": 0.16, "mean_phonon_energy_meV": 26, "huang_rhys_factor": 6.2, "classical_barrier_to_nonradiative_capture_eV": 0.97, "emission_peak_if_radiative_eV": 0.79, "emission_width_at_300_K_eV": 0.22}}}, "DD-RSH-CAM": {"method": {"name": "DD-RSH-CAM supercell at one k-point, with the atoms relaxed from where r²SCAN+rVV10 left them after a search in PBEsol, and corrected for its size, with r²SCAN+rVV10's changes of energy in a larger supercell of 128 atoms at four k-points", "program": "Our DFT code, after the semilocal runs in VASP 6.6.1, with our own scripts for the search, the relaxations and the size correction", "known_error": "As it's run here, against 42 measured levels of 3d metals on a site (19 in Si or Ge), this method was 0.23 eV off on average, or 19% of the gap (89% at worst), where guessing mid-gap is 24% off. Any that it didn't find in the gap (7) count as at its edge. That missed our pass mark, since it often mistook the change from one guest to another. It gave no value for 3 more. As it's run here, 27 levels of 3d metals were 0.44 eV from measured ones on average, or 51% of their mean depth. We count that as a miss. Any that it didn't find in the gap (7) count as at its edge. It gave no value for 3 more, which may be the harder ones. The tests of the method as it's run here weren't blind: the calculation, and our rules for which values count, were refined after results on those cases had been seen, though nothing was fitted to them."}, "values": {"host_band_gap_eV": 1.79, "stable_charges": [0, -1], "transition_levels": [{"charges": "0/-1", "above_valence_band_eV": 0.73, "below_conduction_band_eV": 1.06}], "capture_of_a_carrier": {"charge_before": 0, "captures": "electron", "zero_phonon_line_eV": 1.06, "relaxation_energy_eV": 0.17, "mean_phonon_energy_meV": 26, "huang_rhys_factor": 6.5, "classical_barrier_to_nonradiative_capture_eV": 1.18, "emission_peak_if_radiative_eV": 0.89, "emission_width_at_300_K_eV": 0.23}}}}, "agreement": "The functionals r²SCAN+rVV10, HSE06 and DD-RSH-CAM agree that this defect can turn negative (an acceptor level), and that it is stable at a charge of 0 and −1. A level counts here however deep it is, and needn't dope the crystal. Further charges may be stable in r²SCAN+rVV10. The one level that can be compared is (0/−1): r²SCAN+rVV10, HSE06 and DD-RSH-CAM put it 69%, 54% and 41% of the way up their gaps, and differ by 28% of the gap. These results aren't independent: the hybrids start from r²SCAN+rVV10's structures and spins, or from each other's, and try no other charge, and r²SCAN+rVV10 takes HSE06's band edges.", "formation_energy_from_the_elements_in_mid_gap": {"about": "The guest comes from its element at 0 K, and any atom that it replaces returns to its own, so no compound limits their chemical potentials. The Fermi level is in the middle of HSE06's gap, and each method has its own lowest charge there. The elements have r²SCAN's structures and magnetic orders in each method, but for weak moments and moves worth under 0.05 eV, and any change that r²SCAN found in a larger supercell is added in each. Unless it's noted otherwise, the r²SCAN and rev-vdW-DF2 values are VASP's, shifted by our DFT code's difference from it on single points in r²SCAN. The HSE06 value comes from the same code and supercells as its levels, with no dispersion forces. The rev-vdW-DF2 value comes from single points in VASP on r²SCAN's structures and spins, at each charge within 0.5 eV of the lowest in r²SCAN. HSE06's and rev-vdW-DF2's formation energies haven't been checked against measurements. HSE06's value rests on elemental V, and a hybrid is poorly suited to a metal with partly filled d bands.", "r²SCAN+rVV10": {"program": "VASP, shifted towards our DFT code", "charge": 0, "energy_eV": 1.3}, "HSE06": {"program": "our DFT code", "charge": 0, "energy_eV": 0.78, "by_charge_with_fermi_level_at_valence_band_top_eV": {"0": 0.78, "−1": 1.73}}, "rev-vdW-DF2": {"program": "VASP, shifted towards our DFT code", "charge": 0, "energy_eV": 1.82}, "agreement": {"on_the_sign": "they agree", "spread_eV": 1.04, "spread_as_percent_of_the_mean_size": 80}}, "explaining_quantities": {"about": "These are for the first supercell, and the charges that came out stable, except those whose energy is only an estimate. Each functional relaxes from the last one's structure, and stops once it's predicted to gain under 8 meV more (16 in r²SCAN, after its first step), so distances may be a few hundredths of an Å off its own minimum, or still the last one's. One k-point can split bonds that should be equal, by as much as 6% for a soft centre in a narrow gap, and so a splitting of that size doesn't show a real distortion. A guest's move off its site may be false too. Orbitals are Kohn–Sham ones at the supercell's one k-point, which misses the band edges, and count from that functional's own valence-band top with no correction for the cell's charge, so they aren't transition levels. The nearest atoms needn't all be bonded.", "host_band_edges_on_r²SCAN+rVV10's_structure_with_the_mean_potentials_aligned": {"r²SCAN+rVV10": {"valence_band_top_eV": 0.0, "conduction_band_bottom_eV": 1.42}, "HSE06": {"valence_band_top_eV": -0.26, "conduction_band_bottom_eV": 1.49}}, "host_static_permittivity_in_r²SCAN_principal_values": [11.5, 11.5, 11.5], "r²SCAN+rVV10": {"moments_and_shares": "within VASP's atomic spheres", "nearest_atoms_of_the_replaced_atom_Å": {"Sb": [2.67, 2.67, 2.67, 2.67]}, "by_charge": {"0": {"nearest_atoms_Å": {"Sb": [2.67, 2.67, 2.68, 2.69]}, "guest_off_its_site_Å": 0.1, "largest_move_of_a_host_atom_Å": 0.06, "the_cell's_moment_μB": 2, "moment_on_the_guest_μB": 2.13, "highest_filled_orbital": {"eV": -0.14, "percent_on_the_guest": 6}, "lowest_empty_orbital": {"eV": 0.95, "percent_on_the_guest": 78}}, "-1": {"nearest_atoms_Å": {"Sb": [2.68, 2.68, 2.69, 2.69]}, "guest_off_its_site_Å": 0.13, "largest_move_of_a_host_atom_Å": 0.14, "the_cell's_moment_μB": 3, "moment_on_the_guest_μB": 2.48, "highest_filled_orbital": {"eV": 0.68, "percent_on_the_guest": 77}, "lowest_empty_orbital": {"eV": 1.56, "percent_on_the_guest": 77}}}}, "HSE06": {"moments_and_shares": "Hirshfeld's and Voronoi's, in our DFT code", "nearest_atoms_of_the_replaced_atom_Å": {"Sb": [2.67, 2.67, 2.67, 2.67]}, "by_charge": {"0": {"no_atom_moved_in_this_functional": true, "nearest_atoms_Å": {"Sb": [2.67, 2.67, 2.68, 2.69]}, "guest_off_its_site_Å": 0.1, "largest_move_of_a_host_atom_Å": 0.06, "the_cell's_moment_μB": 2, "moment_on_the_guest_μB": 2.25, "highest_filled_orbital": {"eV": -0.19, "percent_on_the_guest": 3}, "lowest_empty_orbital": {"eV": 1.42, "percent_on_the_guest": 53}}, "-1": {"nearest_atoms_Å": {"Sb": [2.7, 2.71, 2.71, 2.71]}, "guest_off_its_site_Å": 0.13, "largest_move_of_a_host_atom_Å": 0.16, "the_cell's_moment_μB": 3, "moment_on_the_guest_μB": 2.73, "highest_filled_orbital": {"eV": 0.23, "percent_on_the_guest": 45}, "lowest_empty_orbital": {"eV": 2.1, "percent_on_the_guest": 15}}}}, "DD-RSH-CAM": {"moments_and_shares": "Hirshfeld's and Voronoi's, in our DFT code", "nearest_atoms_of_the_replaced_atom_Å": {"Sb": [2.67, 2.67, 2.67, 2.67]}, "by_charge": {"0": {"nearest_atoms_Å": {"Sb": [2.7, 2.7, 2.71, 2.72]}, "guest_off_its_site_Å": 0.1, "largest_move_of_a_host_atom_Å": 0.09, "the_cell's_moment_μB": 2, "moment_on_the_guest_μB": 2.33, "highest_filled_orbital": {"eV": -0.17, "percent_on_the_guest": 2}, "lowest_empty_orbital": {"eV": 1.46, "percent_on_the_guest": 48}}, "-1": {"nearest_atoms_Å": {"Sb": [2.74, 2.74, 2.75, 2.75]}, "guest_off_its_site_Å": 0.14, "largest_move_of_a_host_atom_Å": 0.2, "the_cell's_moment_μB": 3, "moment_on_the_guest_μB": 2.79, "highest_filled_orbital": {"eV": -0.08, "percent_on_the_guest": 25}, "lowest_empty_orbital": {"eV": 2.14, "percent_on_the_guest": 1}}}}}, "structure": {"host": {"relaxed_in": "r²SCAN+rVV10", "relaxed_by": "our DFT code", "cell": {"a": 6.158}, "sites": [["Al", "4a", 0, 0, 0], ["Sb", "4c", 0.25, 0.25, 0.25]], "starting_structure": "a measured one from the Crystallography Open Database"}, "defect_in_r²SCAN+rVV10": {"supercell_vectors_Å": [[9.237, 0.0, -9.237], [0.0, 9.237, -9.237], [9.237, 9.237, 0.0]], "the_16_nearest_atoms_from_the_guest_by_charge_Å": {"0": [["Sb", -1.57, -1.48, 1.58], ["Sb", 1.59, -1.48, -1.56], ["Sb", -1.51, 1.63, -1.51], ["Sb", 1.52, 1.62, 1.52], ["Al", -3.09, -3.0, 0.01], ["Al", 0.01, -3.0, -3.09], ["Al", 0.01, -3.0, 3.11], ["Al", 3.11, -3.0, 0.02], ["Al", -3.07, 0.12, -3.07], ["Al", 3.08, 0.12, 3.08], ["Al", 3.1, 0.12, -3.08], ["Al", -3.08, 0.12, 3.1], ["Al", 0.01, 3.17, -3.06], ["Al", -3.06, 3.17, 0.02], ["Al", 0.01, 3.17, 3.07], ["Al", 3.08, 3.17, 0.0]], "-1": [["Sb", -1.62, 1.39, -1.62], ["Sb", 1.59, 1.45, 1.6], ["Sb", 1.46, -1.64, -1.56], ["Sb", -1.56, -1.63, 1.46], ["Al", 3.05, 2.96, -0.01], ["Al", -0.01, 2.96, 3.06], ["Al", -0.07, 2.94, -3.11], ["Al", -3.11, 2.94, -0.07], ["Al", 3.02, -0.14, -3.1], ["Al", -3.11, -0.14, 3.02], ["Al", 3.07, -0.12, 3.08], ["Al", 3.02, -3.18, -0.07], ["Al", -0.07, -3.18, 3.03], ["Al", -3.14, -0.12, -3.14], ["Al", -0.02, -3.18, -3.11], ["Al", -3.11, -3.18, -0.02]]}}}, "notes": {"on all the methods": ["Charges from +2 to −2 were calculated, in a supercell of 54 atoms whose images lie 13.1 Å apart. There, at one mean-value k-point, away from Γ, VASP relaxed 45 defect structures with PBEsol, and then, with r²SCAN+rVV10, the best at each charge that the defect held. A relaxation stops, often at its first step in the second functional, once it is predicted to gain under 4 meV more in the first or 8 meV in the second (16 after its first step), and that gain is counted. One that runs out of steps may have up to 50 meV left. The size correction (after Kumagai and Oba) uses a static permittivity of 11.5. Of the structures in PBEsol, 20 began from random distortions, at charges of 0, −1 and −2. Where PBEsol left other forms near the best there, the lowest few were relaxed in r²SCAN+rVV10 too. That stage found no clearly lower state that is counted.", "Only the nearest neighbours are listed, so longer bonds may be left out.", "Every value leaves out spin–orbit coupling, which in r²SCAN+rVV10 narrows the host's gap by 0.21 eV (14%).", "The host was relaxed with its symmetry kept. On a coarser k-mesh that both codes took, VASP's gap with the supercell's PAW files differs from our DFT code's in HSE06 by +0.052 eV (+3.0%), and in DD-RSH-CAM by +0.204 eV (+11.4%). The conduction-band bottom is set by our DFT code's gap, so depths below it from VASP's cells would change by as much against VASP's own.", "DD-RSH-CAM's share of exact exchange comes from the electronic permittivity in r²SCAN, and wasn't made self-consistent. Fitted to the screening in the random-phase approximation on r²SCAN's bands, its inverse range is 1.14 Å⁻¹.", "The search can still miss a lower structure. In 91 settled defects of a random sample, twelve further random starting structures at each charge that they held lowered the least energy at some Fermi level by over 0.1 eV in 11, in r²SCAN's first supercell. The median of those falls was 0.4 eV (17% of the gap), and the largest 1.9 eV. Counting unstable charges too, 27 of 424 states fell by over 0.1 eV. This record's values include no such further random structures.", "To scale any error here, 0.1 eV is 5.7% of this crystal's gap in HSE06. The tests and other runs of ours that the methods' notes cite mostly used earlier builds of the programs."], "on r²SCAN+rVV10": ["Aligned by the mean electrostatic potential, HSE06's valence-band top lies 0.26 eV below r²SCAN+rVV10's, and its conduction-band bottom 0.07 eV above r²SCAN+rVV10's, whose gap is 1.42 eV with the supercell's settings. Unless it is said below, a deep level stays put while those edges move, so its depth changes by that edge's shift.", "With r²SCAN+rVV10, VASP also relaxed the states that are stable or nearly so in a larger supercell, of 128 atoms whose images lie 17.4 Å apart, and corrected them likewise. That changed their energies by +0.02 eV at 0 and +0.07 eV at −1. In that cell they and the perfect crystal were last relaxed with four k-points in place of one, which by itself changed their energies by up to 0.05 eV. The results include those changes, while the structures and the relaxation that follows a capture are the first cell's. Any other charge takes the change of the nearest one that was repeated. Counting from the valence-band top, the first cell alone gave (0/−1) at 1.17 eV.", "No positive state was found to be stable in the gap (though the crossing (+2/0) lies only 0.43 eV inside the valence band).", "At a charge of 0, with two unpaired electrons and 87% of the atoms' spin on one V, it has 4 Sb at 2.68 Å, where Al had 4 Sb at 2.67 Å. At a charge of −1, with three unpaired electrons and 90% of the atoms' spin on one V, it has 4 Sb at 2.69 Å, where Al had 4 Sb at 2.67 Å.", "At a charge of −1 the defect can capture a hole from the valence-band top, which frees 1.22 eV. The atoms then move, by 3.6 amu^½ Å in mass-weighted distance, and give 0.15 eV to phonons, so the emission peaks at 1.07 eV. By the forces that set off that motion, the phonons' mean energy is 23 meV, and so the Huang–Rhys factor is 6.4. That makes the band 0.14 eV wide at half its height in the cold, and 0.21 eV at 300 K. The two states' parabolas cross 1.9 eV up, which is the classical barrier to capture without light. Any error in HSE06's gap passes into these energies. Stiff modes rule the phonons' mean energy, so the Huang–Rhys factor is a lower bound. This isn't the light of a transition within V's own d or f shells, which wasn't calculated. In our tests of an earlier version of this method in GaN, emission peaks were 0.15 to 0.9 eV too low, or 4 to 26% of its gap.", "Where V has a partly filled d or f shell, its levels are less sure, since r²SCAN misplaces such a shell. At a charge of +2 a state with two unpaired electrons lay lowest in PBEsol, but had some of its charge in a band. So the one that was kept, with no unpaired electrons, may be an excited state, and that charge more stable than it seems.", "No formation energy is given at a charge of +2, where the spin that lay lowest in PBEsol had some of its charge in a band, so that the one that was kept may be an excited state.", "The chemical potentials rest on energies at 0 K in r²SCAN+rVV10, by our DFT code, of the elements, the host and any competing phases, each relaxed within its symmetry and searched for lower magnetic states in small cells. Those phases were picked from lists of known and predicted crystals by earlier calculations and learned potentials' estimates, so one may have been missed. Unmeasured cells that seem to be only the host with a little of the guest weren't counted.", "The formation energy depends only on the difference between the two chemical potentials, and other pairs may give the same."], "on HSE06": ["Our DFT code then relaxed the perfect cell and five of the defect's structures in HSE06, on the same lattice but without dispersion forces. The perfect cell's atoms hardly moved. The valence-band top is the perfect cell's highest level, moved by HSE06's step from its k-point to the true top, and the gap of 1.8 eV is HSE06's by our DFT code.", "At each structure's end our DFT code searched for a lower electronic state, with the net spin free. The atoms were held in that search, so it can miss a state that is lower only once they have moved. At a charge of +2 it found a state 0.54 eV lower, with a net moment of 2.0 μB, which isn't counted, since a carrier is in a band or a wide orbital there, which gains too much by exchange with itself in so small a cell.", "With r²SCAN+rVV10, VASP also relaxed the states that are stable or nearly so in a larger supercell, of 128 atoms whose images lie 17.4 Å apart, and corrected them likewise. That changed their energies by +0.02 eV at 0 and +0.07 eV at −1. In that cell they and the perfect crystal were last relaxed with four k-points in place of one, which by itself changed their energies by up to 0.05 eV. HSE06 wasn't run in that cell, and its energies at those charges are given the same changes. Any other charge takes the change of the nearest one that was repeated.", "As the Fermi level rises through the gap, the defect's charge goes from 0 to −1. (0/−1) lies 0.95 eV above the valence-band top and 0.80 eV below the conduction-band bottom. No positive state was found to be stable in the gap.", "Counting from the valence-band top, the study from r²SCAN+rVV10's energies, in the same gap, has (0/−1) at 1.22 eV.", "At a charge of 0, with two unpaired electrons and 90% of the atoms' spin on one V, it has 4 Sb at 2.68 Å, where Al had 4 Sb at 2.67 Å. At a charge of −1, with three unpaired electrons and 90% of the atoms' spin on one V, it has 4 Sb at 2.71 Å, where Al had 4 Sb at 2.67 Å.", "The defect's own relaxation in HSE06 gained 0.01 eV at +2, 0.00 eV at 0, 0.01 eV at −1 and 0.01 eV at −2.", "At a charge of −1 the defect can capture a hole from the valence-band top, which frees 0.95 eV. The atoms then move, by 3.7 amu^½ Å in mass-weighted distance, and give 0.16 eV to phonons, so the emission peaks at 0.79 eV. By the forces that set off that motion, the phonons' mean energy is 26 meV, and so the Huang–Rhys factor is 6.2. That makes the band 0.15 eV wide at half its height in the cold, and 0.22 eV at 300 K. The two states' parabolas cross 0.97 eV up, which is the classical barrier to capture without light. Any error in HSE06's gap passes into these energies. Stiff modes rule the phonons' mean energy, so the Huang–Rhys factor is a lower bound. This isn't the light of a transition within V's own d or f shells, which wasn't calculated. This hybrid's light, as it's calculated here, wasn't checked against measurement.", "Where V has a partly filled d or f shell, its levels are less sure, since its starting structures and spins come from semilocal functionals, and a hybrid too can misplace such a shell."], "on DD-RSH-CAM": ["Our DFT code then relaxed the perfect cell and five of the defect's structures in DD-RSH-CAM, on the same lattice but without dispersion forces. The perfect cell's atoms hardly moved. The valence-band top is the perfect cell's highest level, moved by DD-RSH-CAM's step from its k-point to the true top, and the gap of 1.8 eV is DD-RSH-CAM's by our DFT code. DD-RSH-CAM's share of exact exchange falls from 100% at short range to 10% at long range, which is the inverse of the crystal's electronic permittivity, and is half way between at 0.4 Å.", "At each structure's end our DFT code searched for a lower electronic state, with the net spin free. The atoms were held in that search, so it can miss a state that is lower only once they have moved. At a charge of +2 it found a state 1.50 eV lower, with a net moment of 2.0 μB, which isn't counted, since a carrier is in a band or a wide orbital there, which gains too much by exchange with itself in so small a cell.", "With r²SCAN+rVV10, VASP also relaxed the states that are stable or nearly so in a larger supercell, of 128 atoms whose images lie 17.4 Å apart, and corrected them likewise. That changed their energies by +0.02 eV at 0 and +0.07 eV at −1. In that cell they and the perfect crystal were last relaxed with four k-points in place of one, which by itself changed their energies by up to 0.05 eV. DD-RSH-CAM wasn't run in that cell, and its energies at those charges are given the same changes. Any other charge takes the change of the nearest one that was repeated.", "As the Fermi level rises through the gap, the defect's charge goes from 0 to −1. (0/−1) lies 0.73 eV above the valence-band top and 1.06 eV below the conduction-band bottom. No positive state was found to be stable in the gap.", "Counting from the valence-band top, the study from r²SCAN+rVV10's energies, in HSE06's gap of 1.8 eV, has (0/−1) at 1.22 eV. That puts (0/−1) 0.54 eV below HSE06's conduction-band bottom.", "At a charge of 0, with two unpaired electrons and 88% of the atoms' spin on one V, it has 4 Sb at 2.71 Å, where Al had 4 Sb at 2.67 Å. At a charge of −1, with three unpaired electrons and 92% of the atoms' spin on one V, it has 4 Sb at 2.74 Å, where Al had 4 Sb at 2.67 Å.", "In DD-RSH-CAM some of the charge is in a band at a charge of −2, so that state is left out.", "The defect's own relaxation in DD-RSH-CAM gained 0.02 eV at +2, 0.01 eV at 0 and 0.05 eV at −1.", "At a charge of 0 the defect can capture an electron from the conduction-band bottom, which frees 1.06 eV. The atoms then move, by 3.2 amu^½ Å in mass-weighted distance, and give 0.17 eV to phonons, so the emission peaks at 0.89 eV. By the forces that set off that motion, the phonons' mean energy is 26 meV, and so the Huang–Rhys factor is 6.5. That makes the band 0.16 eV wide at half its height in the cold, and 0.23 eV at 300 K. The two states' parabolas cross 1.2 eV up, which is the classical barrier to capture without light. Any error in DD-RSH-CAM's gap passes into these energies. Stiff modes rule the phonons' mean energy, so the Huang–Rhys factor is a lower bound. This isn't the light of a transition within V's own d or f shells, which wasn't calculated. This hybrid's light, as it's calculated here, wasn't checked against measurement. This capture's relaxation rests on one k-point in the first supercell, and has no usable check on more. ", "Where V has a partly filled d or f shell, its levels are less sure, since its starting structures and spins come from semilocal functionals, and a hybrid too can misplace such a shell."]}, "run_times": ["HSE06 single point, with a search for lower states, in our DFT code (54 atoms): 18 s on one H200.", "HSE06 relaxation, with a search for lower states, in our DFT code (54 atoms): 9 s on one H200.", "HSE06 band edges of the host in our DFT code (2 atoms): 6 s on 16 vCPUs (AMD EPYC).", "HSE06 relaxation, with a search for lower states, in our DFT code, 6 runs (54 atoms): 435 to 1,316 s each on 8 vCPUs (AMD EPYC, Intel Xeon).", "DD-RSH-CAM single point, with a search for lower states, in our DFT code (54 atoms): 15 s on one H200.", "DD-RSH-CAM relaxation, with a search for lower states, in our DFT code (54 atoms): 11 s on one H200.", "DD-RSH-CAM band edges of the host in our DFT code (2 atoms): 7 s on 16 vCPUs (AMD EPYC).", "DD-RSH-CAM relaxation, with a search for lower states, in our DFT code, 6 runs (54 atoms): 789 to 2,702 s each on 8 vCPUs (AMD EPYC, Intel Xeon).", "HSE06 single point, with a search for lower states, in our DFT code (54 atoms): 440 s on 8 vCPUs (Intel Xeon).", "DD-RSH-CAM single point, with a search for lower states, in our DFT code (54 atoms): 1,738 s on 8 vCPUs (Intel Xeon).", "HSE06 single point of a reference in our DFT code, 2 runs (1 atoms): 7 to 14 s each on 8 vCPUs (AMD EPYC).", "r²SCAN+rVV10 single point, with a search for lower states, in our DFT code, 3 runs (54 atoms): 95 to 153 s each on 8 vCPUs (Intel Xeon).", "r²SCAN+rVV10 single point of a reference in our DFT code, 2 runs (1 atoms): 3 to 4 s each on 8 vCPUs (AMD EPYC)."]}